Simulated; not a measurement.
{"formula": "C4H11ClSi", "space_group": "Pna2_1", "property": "orbital make-up of the electronic states", "method": {"name": "r²SCAN+rVV10, with Löwdin's projections of the states", "program": "our DFT code", "known_error": "In our tests on 61 crystals, our DFT code and VASP agreed within 0.05 eV on a centre and 1 point on a share nine times in ten, but another choice of orbitals often changes a share by 10 to 60% of itself, and typically moves a centre by 0.1 eV, or by 0.3 for an early metal's d and 0.7 for a metal's p."}, "notes": ["Our DFT code projects the states on free atoms' orbitals, made orthogonal by Löwdin's method, and our own script averages over energy, so counts and shares are approximate.", "A shell's centre is the mean energy of the middle 80% of its filled states, over all its element's atoms, and its marks are the means around their 10% and 90% points. Its count includes its share of the bonds, so a formally empty shell has one too.", "Energies are from the valence-band top, and states are counted down to −12 eV, or −17 for Si 3p, C 2p and Cl 3p. A shell may have gaps between its marks, so its centre is a mean and needn't be a level. Weight in a distant band can pull a mark far out, and the centre too.", "The shares of the highest filled and the lowest empty state are means over any states that are degenerate with them. Those within 0.3 eV can differ, since a flatter band nearby can outweigh that state.", "The rest of the states lies in shells that aren't named, such as most elements' outer s, or in no orbital, as between the atoms.", "The remaining notes are on the crystal's structure and ground state.", "In a crystal of molecules, the gap in r²SCAN+rVV10 was typically 35 to 45% narrower than by G₀W₀ in our tests."], "structure": {"cell": {"a": 13.587, "b": 6.199, "c": 8.175}, "sites": [["Si", "4a", 0.1462, 0.1628, -0.0019], ["C", "4a", 0.0525, 0.2925, 0.1383], ["C", "4a", 0.1013, 0.2251, 0.7871], ["C", "4a", 0.15, 0.867, 0.0392], ["C", "4a", 0.2296, 0.7812, 0.5347], ["H", "4a", 0.0185, 0.7898, 0.6333], ["H", "4a", 0.0253, 0.1715, 0.7704], ["H", "4a", 0.0405, 0.4622, 0.1096], ["H", "4a", 0.08, 0.7909, 0.0084], ["H", "4a", 0.1037, 0.399, 0.7646], ["H", "4a", 0.1464, 0.1466, 0.694], ["H", "4a", 0.1665, 0.834, 0.1678], ["H", "4a", 0.1745, 0.6938, 0.4631], ["H", "4a", 0.2078, 0.7921, 0.9656], ["H", "4a", 0.2092, 0.7679, 0.6636], ["H", "4a", 0.2262, 0.9509, 0.4996], ["Cl", "4a", 0.0916, 0.2834, 0.35]], "relaxed_in": "r²SCAN+rVV10", "starting_structure": "a measured one from the Crystallography Open Database"}, "values": {"filled_shells": {"Si 3p": {"electrons_per_atom": 1.9, "centre_eV": null, "lower_mark_eV": null, "upper_mark_eV": -0.4}, "C 2p": {"electrons_per_atom": 3.6, "centre_eV": -3.09, "lower_mark_eV": -5.0, "upper_mark_eV": -0.7}, "H 1s": {"electrons_per_atom": 0.7, "centre_eV": -4.93, "lower_mark_eV": -11.0, "upper_mark_eV": -1.9}, "Cl 3p": {"electrons_per_atom": 5.2, "centre_eV": -1.82, "lower_mark_eV": -4.9, "upper_mark_eV": -0.1}}, "shares_within_0.3_eV_of_the_valence_band_top_percent": {"Cl 3p": 50, "C 2p": 32, "Si 3p": 9, "H 1s": 6, "the rest": 3}, "shares_within_0.3_eV_of_the_conduction_band_bottom_percent": {"C 2p": 30, "Cl 3p": 23, "H 1s": 9, "Si 3p": 5, "the rest": 33}, "shares_of_the_highest_filled_state_percent": {"Cl 3p": 52, "C 2p": 31, "Si 3p": 9, "H 1s": 5, "the rest": 2}, "shares_of_the_lowest_empty_state_percent": {"C 2p": 27, "Cl 3p": 20, "H 1s": 13, "Si 3p": 4, "the rest": 36}}, "ground_state": {"method": "r²SCAN+rVV10", "program": "our DFT code", "energy_above_hull_meV_per_atom": 101, "magnetic_order": "none"}, "notes_on_the_results": {"notes": ["Part of Si 3p lies far down, among the s bands, which pull its lower mark down to −11.1 eV, and can pull its centre too, which comes out at −3.63 eV, so neither is given as a value.", "The remaining notes are on the crystal's structure and ground state.", "Its volume ends 7% smaller than in the measured structure from which it began. The calculation leaves out thermal and zero-point expansion."]}, "run_times": {"this_property": ["Our DFT code, r²SCAN+rVV10 single point with density of states (68 atoms, 36 k-points, 252-point k-mesh for the density of states): 99 s on 16 vCPUs (AMD EPYC)."]}}